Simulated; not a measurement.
{"formula": "C14H16N2O2", "space_group": "P2_1", "property": "orbital make-up of the electronic states", "method": {"name": "r²SCAN+rVV10, with Löwdin's projections of the states", "program": "our DFT code", "known_error": "In our tests on 61 crystals, our DFT code and VASP agreed within 0.05 eV on a centre and 1 point on a share nine times in ten, but another choice of orbitals often changes a share by 10 to 60% of itself, and typically moves a centre by 0.1 eV, or by 0.3 for an early metal's d and 0.7 for a metal's p."}, "notes": ["Our DFT code projects the states on free atoms' orbitals, made orthogonal by Löwdin's method, and our own script averages over energy, so counts and shares are approximate.", "A shell's centre is the mean energy of the middle 80% of its filled states, over all its element's atoms, and its marks are the means around their 10% and 90% points. Its count includes its share of the bonds, so a formally empty shell has one too.", "What a shell has below the lowest energy that is counted, as in the 2s bands of N, O and F, is left out, so its count can be short.", "Energies are from the valence-band top, and states are counted down to −12 eV. A shell may have gaps between its marks, so its centre is a mean and needn't be a level. Weight in a distant band can pull a mark far out, and the centre too.", "The shares of the highest filled and the lowest empty state are means over any states that are degenerate with them. Those within 0.3 eV can differ, since a flatter band nearby can outweigh that state.", "The rest of the states lies in shells that aren't named, such as most elements' outer s, or in no orbital, as between the atoms.", "The remaining notes are on the crystal's structure and ground state.", "In a crystal of molecules, the gap in r²SCAN+rVV10 was typically 35 to 45% narrower than by G₀W₀ in our tests."], "values": {"filled_shells": {"C 2p": {"electrons_per_atom": 2.7, "centre_eV": -5.47, "lower_mark_eV": -9.4, "upper_mark_eV": -2.1}, "H 1s": {"electrons_per_atom": 0.7, "centre_eV": -5.7, "lower_mark_eV": -9.6, "upper_mark_eV": -3.2}, "O 2p": {"electrons_per_atom": 4.3, "centre_eV": -4.69, "lower_mark_eV": -8.2, "upper_mark_eV": -2.0}, "N 2p": {"electrons_per_atom": 3.4, "centre_eV": -4.32, "lower_mark_eV": -9.6, "upper_mark_eV": -0.4}}, "shares_within_0.3_eV_of_the_valence_band_top_percent": {"N 2p": 45, "C 2p": 44, "H 1s": 8, "O 2p": 1, "the rest": 2}, "shares_within_0.3_eV_of_the_conduction_band_bottom_percent": {"C 2p": 80, "N 2p": 8, "H 1s": 4, "O 2p": 2, "the rest": 7}, "shares_of_the_highest_filled_state_percent": {"N 2p": 47, "C 2p": 41, "H 1s": 8, "O 2p": 1, "the rest": 2}, "shares_of_the_lowest_empty_state_percent": {"C 2p": 79, "N 2p": 8, "H 1s": 4, "O 2p": 2, "the rest": 6}}, "structure": {"cell": {"a": 5.934, "b": 8.93, "c": 11.38, "beta": 93.35}, "sites": [["C", "2a", 0.0226, 0, 0.3778], ["C", "2a", 0.0355, 0.3588, 0.6654], ["C", "2a", 0.0705, 0.3589, 0.2338], ["C", "2a", 0.1148, 0.7762, 0.2544], ["C", "2a", 0.1209, 0.5786, 0.5519], ["C", "2a", 0.1519, 0.0707, 0.7214], ["C", "2a", 0.1747, 0.9095, 0.7571], ["C", "2a", 0.1938, 0.5053, 0.204], ["C", "2a", 0.1988, 0.5263, 0.0716], ["C", "2a", 0.2406, 0.2928, 0.6366], ["C", "2a", 0.3226, 0.5134, 0.5219], ["C", "2a", 0.3807, 0.3717, 0.5635], ["C", "2a", 0.3793, 0.4452, 0.9026], ["C", "2a", 0.4683, 0.0697, 0.1342], ["H", "2a", 0.0898, 0.2715, 0.1685], ["H", "2a", 0.0728, 0.6887, 0.5191], ["H", "2a", 0.0942, 0.8189, 0.1635], ["H", "2a", 0.14, 0.3194, 0.3192], ["H", "2a", 0.1826, 0.0489, 0.3564], ["H", "2a", 0.2098, 0.4579, 0.8623], ["H", "2a", 0.2671, 0.8445, 0.6946], ["H", "2a", 0.2928, 0.7893, 0.2831], ["H", "2a", 0.2689, 0.9042, 0.8427], ["H", "2a", 0.2966, 0.0562, 0.0959], ["H", "2a", 0.3668, 0.5097, 0.2426], ["H", "2a", 0.4344, 0.5702, 0.4641], ["H", "2a", 0.4439, 0.3344, 0.8821], ["H", "2a", 0.4678, 0.6781, 0.8929], ["H", "2a", 0.4654, 0.0698, 0.2302], ["H", "2a", 0.4642, 0.8194, 0.4615], ["O", "2a", 0.0679, 0.6034, 0.0125], ["O", "2a", 0.3644, 0.4444, 0.0296], ["N", "2a", 0.0573, 0.6185, 0.2561], ["N", "2a", 0.3064, 0.1493, 0.6739]], "relaxed_in": "r²SCAN+rVV10", "starting_structure": "a measured one from the Crystallography Open Database"}, "ground_state": {"method": "r²SCAN+rVV10", "program": "our DFT code", "energy_above_hull_meV_per_atom": 166, "magnetic_order": "none"}, "notes_on_the_results": {"notes": ["The remaining notes are on the crystal's structure and ground state.", "Its volume ends 6% smaller than in the measured structure from which it began. The calculation leaves out thermal and zero-point expansion."]}, "run_times": {"this_property": ["Our DFT code, r²SCAN+rVV10 single point with density of states (68 atoms, 45 k-points, 350-point k-mesh for the density of states): 5.0 min on 16 vCPUs (Intel Xeon)."]}}